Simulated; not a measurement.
{"formula": "Cs4Hg3Cl10", "space_group": "I4/mmm", "property": "orbital make-up of the electronic states", "method": {"name": "r²SCAN+rVV10, with Löwdin's projections of the states", "program": "our DFT code", "known_error": "In our tests on 61 crystals, our DFT code and VASP agreed within 0.05 eV on a centre and 1 point on a share nine times in ten, but another choice of orbitals often changes a share by 10 to 60% of itself, and typically moves a centre by 0.1 eV, or by 0.3 for an early metal's d and 0.7 for a metal's p."}, "notes": ["Our DFT code projects the states on free atoms' orbitals, made orthogonal by Löwdin's method, and our own script averages over energy, so counts and shares are approximate.", "A shell's centre is the mean energy of the middle 80% of its filled states, over all its element's atoms, and its marks are the means around their 10% and 90% points. Its count includes its share of the bonds, so a formally empty shell has one too.", "Energies are from the valence-band top, and states are counted down to −17 eV. A shell may have gaps between its marks, so its centre is a mean and needn't be a level. Weight in a distant band can pull a mark far out, and the centre too.", "The shares of the highest filled and the lowest empty state are means over any states that are degenerate with them. Those within 0.3 eV can differ, since a flatter band nearby can outweigh that state.", "The empty d shell of Cs isn't projected on, so the other atoms' shares take in part of that weight.", "These states are calculated without spin–orbit coupling, which would split Cs 5p and Hg 5d."], "caution": "Some of these results are doubtful; see the notes after them.", "values": {"filled_shells": {"Cs 5p": {"electrons_per_atom": 6.0, "centre_eV": -6.84, "lower_mark_eV": -7.1, "upper_mark_eV": -6.5}, "Hg 5d": {"electrons_per_atom": 10.0, "centre_eV": -5.8, "lower_mark_eV": -6.5, "upper_mark_eV": -4.0}, "Cl 3p": {"electrons_per_atom": 5.7, "centre_eV": -1.94, "lower_mark_eV": -4.5, "upper_mark_eV": -1.1}}, "shares_within_0.3_eV_of_the_valence_band_top_percent": {"Cl 3p": 80, "Hg 5d": 19, "the rest": 1}, "shares_within_0.3_eV_of_the_conduction_band_bottom_percent": {"Cl 3p": 19, "the rest": 81}, "shares_of_the_highest_filled_state_percent": {"Cl 3p": 79, "Hg 5d": 20}, "shares_of_the_lowest_empty_state_percent": {"Cl 3p": 16, "the rest": 84}}, "structure": {"cell": {"a": 5.302, "c": 37.643}, "sites": [["Cs", "4e", 0, 0, 0.3012], ["Cs", "4e", 0, 0, 0.4322], ["Hg", "2a", 0, 0, 0], ["Hg", "4e", 0, 0, 0.1412], ["Cl", "4c", 0, 0.5, 0], ["Cl", "4e", 0, 0, 0.07], ["Cl", "4e", 0, 0, 0.2101], ["Cl", "8g", 0, 0.5, 0.1368]], "relaxed_in": "r²SCAN+rVV10", "starting_structure": "a calculated one from the Alexandria database"}, "ground_state": {"method": "r²SCAN+rVV10", "program": "our DFT code", "energy_above_hull_meV_per_atom": 1, "magnetic_order": "none"}, "notes_on_the_results": {"notes": ["The highest energy at which Cs 5p holds most of the states is −6.62 eV, with no empty range between that and the next filled states.", "The rest of the states lies in shells that aren't named, such as most elements' outer s, or in no orbital, as between the atoms. At the conduction-band bottom it is so large that the named shells are a poor description. Most metals' empty p shells aren't projected on, so their neighbours' counts and shares take in part of that weight.", "The remaining notes are on the crystal's structure and ground state.", "In r²SCAN+rVV10, a gap as narrow as this crystal's is often half the real one, or less."]}, "run_times": {"this_property": ["Our DFT code, r²SCAN+rVV10 single point with density of states (17 atoms, 6×6×6 k-mesh, 11×11×11 k-mesh for the density of states): 80 s on 16 vCPUs (Intel Xeon)."]}}